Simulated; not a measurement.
{"formula": "CoPd5", "space_group": "Cmmm", "property": "surface energy and work function", "of": {"face": "(0 0 1)", "terminations": ["CoPd2, with 3 Pd at 1.94 Å beneath it as cut", "3 Pd, with CoPd2 at 1.94 Å beneath it as cut"]}, "method": {"name": "r²SCAN on a slab", "program": "dft", "known_error": "In our r²SCAN tests on four faces of Fe and Ni, work functions were 0.25 to 1.0 eV too low, and Fe's mean surface energy matched measurement; other magnets' are untested."}, "notes": ["The slab was started in the crystal's magnetic order, and no other was tried at the face.", "The surface stress is rough: in our test on one face of a metal, it went from 0.8 to 1.9 N/m with the mesh and the thickness.", "The moments are sizes, for each element's outermost atoms, however deep those lie. Each is within a sphere whose radius is about 0.4 of its atom's shortest bond, so a change in that bond at the face changes the value by that alone.", "The cut breaks 35.8 Pd–Pd (2.70 to 2.80 Å) and 17.9 Co–Pd (2.72 to 2.74 Å) bonds per nm², for the two new faces together.", "The slab's two sides differ, so its energy and stress are their means, and any pair of numbers is in the order of the terminations.", "The slab is bare and stoichiometric. A learned potential (PET-OMat) chose its cut and starting positions, from which r²SCAN relaxed it, with its middle held. A reconstruction may have been missed, and no other thickness was tried.", "The remaining notes are on the crystal's structure and ground state.", "r²SCAN puts the magnetic metals Cr, Fe and Co too low in energy beside many of their compounds, so one that has been made can seem unstable, most of all where that element is among its competing phases.", "r²SCAN can give a metal moments that are too large, or that the real one lacks, and can choose the wrong order."], "structure": {"cell": {"a": 3.862, "b": 11.585, "c": 3.885}, "sites": [["Co", "2a", 0, 0, 0], ["Pd", "2c", 0.5, 0, 0.5], ["Pd", "4i", 0, 0.3379, 0], ["Pd", "4j", 0, 0.1643, 0.5]], "relaxed_in": "r²SCAN", "starting_structure": "a calculated one from the Alexandria database", "slab": {"atoms": 18, "thickness_A": 11.7, "surface_cell": {"a": 3.86, "b": 6.11, "gamma": 108.4}}}, "values": {"mean_surface_energy_J_per_m2": 1.77, "work_function_eV": [4.84, 4.95], "mean_tensile_surface_stress_averaged_over_directions_N_per_m": 2.0, "outer_atoms_move_out_from_slab_middle_A": [{"Co": -0.17, "Pd": 0.03}, {"Pd": -0.05}], "moment_within_spheres_of_topmost_atoms_μB": [{"Co": 2.38, "Pd": 0.29}, {"Co": 2.41, "Pd": 0.25}], "their_moment_within_spheres_in_the_crystal_μB": [{"Co": 2.36, "Pd": 0.34}, {"Co": 2.36, "Pd": 0.37}]}, "ground_state": {"method": "r²SCAN", "program": "dft", "energy_above_hull_meV_per_atom": 4, "magnetic_order": "ferromagnetic"}, "run_times": {"this_property": ["The learned potential PET-OMat, first guess at the structure, which DFT may not use (6 atoms): 8 s on 4 vCPUs (Intel Xeon).", "The learned potential PET-OMat, screening and relaxations of candidate slabs, 3 runs (at most 96 atoms): from 31 s (1 face) to 1.7 min (13 faces) on 16 vCPUs (AMD EPYC), summing to 3.1 min.", "r²SCAN relaxation in a fixed cell, 2 runs (spin-polarised, cell with vacuum, 4 steps): 49 s (18 atoms, 60 k-points) and 4.8 min (30 atoms, 35 k-points) on 16 vCPUs (Intel Xeon).", "r²SCAN relaxation in a fixed cell (12 atoms, 100 k-points, spin-polarised, cell with vacuum, 4 steps): 2.2 min on 4 vCPUs (Intel Xeon Platinum 8488C).", "r²SCAN single point (30 atoms, 80 k-points, spin-polarised, cell with vacuum): 13 s on one H100 GPU.", "r²SCAN single point, 5 runs (spin-polarised): from 62 s (12 atoms, 196 k-points, cell with vacuum) to 16 min (18 atoms, 196 k-points, cell with vacuum) on 4 vCPUs, summing to 22 min.", "Together these used 4.0 vCPU-hours and 13 s of an H100.", "These runs were for 3 cuts of its faces together."]}}